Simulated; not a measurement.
{"formula": "Rb3Cd2NiCl9", "space_group": "P-3m1", "property": "relaxed structure and formation energy", "method": {"name": "r²SCAN+U+rVV10 (U = 2.4 eV on Ni)", "program": "dft", "known_error": "On oxides and halides with a U in our tests, it missed measured formation enthalpies by 0.03 eV per atom and volumes by 2% on average. Its competing phases and elements may have used any of our builds. Put on one zero, their energies agreed within 0.13 meV per atom in nine of ten, but about one magnetic run in fifty ended in another state."}, "notes": ["A learned potential took the relaxation's first steps, and DFT finished it. No distortion of lower symmetry was looked for, except any that an order of spins or orbitals brings, so the crystal may be unstable against one.", "The hull is built from a list of measured and predicted phases of these elements, in the same method. Most of those were relaxed by a learned potential and then loosely by DFT, which in a few left the potential's cell as it was.", "The energies of the metals with a U, and of O₂, F₂ and Cl₂, each have a shift that is fitted to measured formation enthalpies.", "A label such as Rb1 counts that element's sites, in the structure's order.", "The formation energy is relative to bcc Rb, hcp Cd, Ni's fitted energy and Cl₂'s fitted energy.", "Our list of phases has no other structure of this formula, so none was compared.", "Its gap is called direct or indirect in the zone of the magnetic cell, which is twice as large as the crystal's primitive cell and folds its bands.", "In our tests on five chlorides and bromides, the gap in r²SCAN with a U was up to 1.5 eV too narrow.", "r²SCAN+U+rVV10 can choose the wrong magnetic order, or give one to a crystal that really has none."], "structure": {"cell": {"a": 7.154, "c": 8.769}, "sites": [["Rb", "1a", 0, 0, 0], ["Rb", "2d", "1/3", "2/3", 0.3333], ["Cd", "2d", "1/3", "2/3", 0.8229], ["Ni", "1b", 0, 0, 0.5], ["Cl", "3e", 0.5, 0, 0], ["Cl", "6i", 0.1595, 0.8405, 0.6582]], "relaxed_in": "r²SCAN+U+rVV10 (U = 2.4 eV on Ni)", "before_relaxation": {"source": "a calculated one from the Alexandria database", "space_group": "P-3m1", "cell": {"a": 7.273, "c": 8.912}, "sites": [["Rb", "1a", 0, 0, 0], ["Rb", "2d", "1/3", "2/3", 0.3347], ["Cd", "2d", "1/3", "2/3", 0.8213], ["Ni", "1b", 0, 0, 0.5], ["Cl", "3e", 0.5, 0, 0], ["Cl", "6i", 0.1581, 0.8419, 0.6568]]}}, "values": {"formation_energy_eV_per_atom": -1.666, "energy_above_hull_meV_per_atom": 31, "band_gap_eV": 2.8, "gap_is_direct": false, "least_direct_gap_eV": 2.91, "density_g_per_cm3": 3.67, "volume_Å3_per_atom": 25.91, "magnetic_order": "antiferromagnetic", "kind_of_order_is_decided_in_this_method": true, "net_moment_μB_per_formula_unit": 0.0, "dimensions_of_bonding": 3, "is_polar": false, "nearest_neighbours_Å": {"Ni–Cl": 2.41, "Cd–Cl": 2.58, "Rb–Cl": 3.57}, "neighbours": {"Rb1": "12 Cl (6 at 3.58 and 6 at 3.59 Å) [RbCl₁₂ cuboctahedron]", "Rb2": "12 Cl (3 at 3.57 and 9 at 3.58 Å) [RbCl₁₂ cuboctahedron]", "Cd": "6 Cl (3 at 2.58 and 3 at 2.59 Å) [CdCl₆ octahedron]", "Ni": "6 Cl at 2.41 Å [NiCl₆ octahedron]", "Cl1": "2 Cd at 2.58 Å (180° apart) and 4 Rb at 3.58 Å", "Cl2": "1 Ni at 2.41 Å, 1 Cd at 2.59 Å (Ni–Cl–Cd 179°) and 4 Rb (1 at 3.57, 2 at 3.58 and 1 at 3.59 Å)"}, "lowest_mixture_of_other_formulas": [{"formula": "RbCdCl3", "space_group": "Pnma", "share_of_atoms": 0.667, "formation_energy_eV_per_atom": -1.762, "structure_is_from": "the Materials Project"}, {"formula": "RbNiCl3", "space_group": "P6_3/mmc", "share_of_atoms": 0.333, "formation_energy_eV_per_atom": -1.567, "structure_is_from": "the Materials Project"}], "energy_above_that_mixture_meV_per_atom": 31}, "notes_on_the_results": {"notes": ["Through its 6 Cl, Cd shares corners with 3 Cd (Cd–Cl–Cd 180°) and 3 Ni. Through its 6 Cl, Ni shares corners with 6 Cd. That count leaves out Rb.", "Occupations of the d shells' natural orbitals, out of 1 for each spin, with U = 2.4 eV on Ni: Ni, majority 1.00 × 3, 0.99 × 2 and minority 1.00 × 3, 0.16 × 2."]}, "run_times": {"relaxation_and_ground_state": ["The learned potential PET-OMat, first guess at the structure, which DFT may not use (15 atoms): 11 s on 4 vCPUs (AMD EPYC).", "r²SCAN+U+rVV10 single point, 4 runs (15 atoms): from 13 s (36 k-points, light settings) to 32 s (48 k-points, spin-polarised, light settings) on 4 vCPUs (Intel Xeon), summing to 97 s.", "r²SCAN+U+rVV10 single point, 6 runs (spin-polarised): from 14 s (30 atoms, 24 k-points, light settings) to 50 s (30 atoms, 72 k-points) on 16 vCPUs (Intel Xeon), summing to 2.1 min.", "r²SCAN+U+rVV10 relaxation (15 atoms, 36 k-points, spin-polarised, 5 steps): 13 s on 16 vCPUs (Intel Xeon).", "r²SCAN+U+rVV10 single point with band energies, 2 runs (30 atoms, 72 k-points, spin-polarised): 81 s (bands at 60 k-points) and 2.0 min (bands at 56 k-points) on 16 vCPUs (Intel Xeon).", "Together these used 97 vCPU-minutes."]}}